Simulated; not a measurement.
{"formula": "TmCu3Fe4O12", "space_group": "Im-3", "property": "Bader charges", "method": {"name": "r²SCAN+U (U = 3 eV on Cu and 2.5 eV on Fe), with Bader's analysis of the density", "program": "our DFT code", "known_error": "In our tests on ten compounds of lanthanides with 4f in the core, our DFT code's charge on the lanthanide was 0.03 to 0.08 e higher than VASP's, and no other element's differed by more."}, "notes": ["A Bader charge is not an oxidation state: in a salt it's usually smaller, and in an alloy it also counts how the atoms share the space.", "Our own script averages the atoms' charges, and gives any maximum of the density on a bond between two like atoms of a non-metal or metalloid to those atoms.", "The remaining notes are on the crystal's structure and ground state.", "The measured crystal that matches it was made under high pressure, and may be only metastable at normal pressure.", "Tm is calculated as trivalent, with its 4f electrons held in the core, so their moment and levels are left out. Its PAW file is pslibrary's, regenerated with an added f projector that was set by agreement with VASP.", "Tm's empty 4f level may really lie below the conduction band, and narrow the gap.", "In our tests on oxides, the gap in r²SCAN with a U missed measured ones by 0.5 eV on average, and was about as often too wide as too narrow.", "r²SCAN+U can choose the wrong magnetic order, or give one to a crystal that really has none."], "values": {"mean_charges_e": {"Tm": 2.25, "Cu": 1.27, "Fe": 1.93, "O": -1.15}, "mean_basin_volumes_Å3": {"Tm": 12.0, "Cu": 9.2, "Fe": 7.2, "O": 10.9}}, "structure": {"cell": {"a": 7.351}, "sites": [["Tm", "2a", 0, 0, 0], ["Cu", "6b", 0, 0.5, 0.5], ["Fe", "8c", 0.25, 0.25, 0.25], ["O", "24g", 0, 0.1645, 0.3063]], "relaxed_in": "r²SCAN+U (U = 3 eV on Cu and 2.5 eV on Fe)", "starting_structure": "a measured one from the Crystallography Open Database"}, "ground_state": {"method": "r²SCAN+U", "program": "our DFT code", "energy_above_hull_meV_per_atom": 61, "magnetic_order_without_4f_moments": "antiferromagnetic"}, "notes_on_the_results": {"notes": ["The remaining notes are on the crystal's structure and ground state.", "Against the structure on which the magnetic orders were first compared, the lowest one's relaxation shifts atoms by up to 0.10 Å."]}, "run_times": {"this_property": ["Our DFT code, r²SCAN+U single point with Bader charges (40 atoms, 5×5×5 k-mesh, spin-polarised): 33 s on 16 vCPUs (AMD EPYC)."]}}